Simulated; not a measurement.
{"formula": "In2Te3", "space_group": "Cc", "property": "Seebeck coefficient against doping and temperature", "of": {"carriers": "holes"}, "method": {"name": "Boltzmann equation at a constant relaxation time, on r²SCAN's bands with spin–orbit coupling and without rVV10", "program": "The DFT code and BoltzTraP2 26.3.1", "known_error": "In our tests on 18 doped crystals with gaps under 1 eV in r²SCAN, it missed 76 measured coefficients by 24 μV/K in the median, and nine in ten by under 100."}, "notes": ["BoltzTraP2 interpolated the bands from 183 k-points that symmetry leaves distinct, and misses further points near the edges by about 1 meV.", "Each mass is that of one parabolic band with as many holes and the same conductivity or Seebeck coefficient. Those are of the holes alone, and count the undoped crystal's own among them.", "The values without an axis are for grains of all orientations side by side. In so low a symmetry the axes are the conductivity's principal ones, which are found anew at each doping and temperature.", "While one sign of carrier conducts, the coefficient depends on how the relaxation time changes with energy, and not on its length. The second set of values has scattering in proportion to the density of states, which in doped crystals missed measurements by more, nearly always falling short, and sometimes had the wrong sign.", "The highest power factor is sought among the dopings of 10¹⁷ to 10²¹ per cm³ that give the coefficient the carriers' own sign, and leave the Fermi level within 0.5 eV of the gap.", "Doping only moves the Fermi level in the static crystal's bands, which is crude at 10²¹ per cm³. Phonon drag and polarons are left out, and whether the crystal can be so doped or so heated isn't calculated.", "The remaining notes are on the crystal's structure and ground state.", "Without spin–orbit coupling, a narrow gap in r²SCAN+rVV10 of a compound of Sb, Te, Hg or Tl can be too wide as well as too narrow.", "With spin–orbit coupling a gap in r²SCAN+rVV10 is usually too narrow, so it needn't be nearer the real one than the gap without."], "caution": "Some of these results are doubtful; see the notes after them.", "structure": {"cell": {"a": 13.137, "b": 7.614, "c": 8.373, "beta": 120.33}, "sites": [["In", "4a", 0, 0.0663, 0], ["In", "4a", 0.1612, 0.4068, 0.4978], ["Te", "4a", 0.0127, 0.4236, 0.1094], ["Te", "4a", 0.2194, 0.0806, 0.6531], ["Te", "4a", 0.3605, 0.3752, 0.1109]], "relaxed_in": "r²SCAN+rVV10", "starting_structure": "a calculated one from the Open Quantum Materials Database"}, "values": {"net_doping_per_cm3": [1e+18, 1e+19, 1e+20, 1e+21], "seebeck_coefficient_microvolt_per_K": {"300 K": [402, 218, 91, 34], "600 K": [529, 335, 167, 64], "900 K": [329, 405, 226, 87]}, "seebeck_coefficient_with_scattering_by_density_of_states_microvolt_per_K": {"300 K": [314, 133, 26, -10], "600 K": [427, 237, 77, -3], "900 K": [-133, 288, 127, 12]}, "seebeck_coefficient_by_axis_microvolt_per_K": {"best conducting": {"300 K": [395, 211, 82, 35], "600 K": [518, 324, 157, 64], "900 K": [455, 397, 217, 85]}, "second": {"300 K": [425, 240, 106, 31], "600 K": [552, 358, 184, 58], "900 K": [246, 418, 237, 83]}, "third": {"300 K": [407, 226, 108, 38], "600 K": [549, 357, 188, 72], "900 K": [44, 421, 248, 103]}}, "conductivity_over_relaxation_time_1e18_per_ohm_m_s": {"300 K": [0.063, 0.58, 4.1, 21], "600 K": [0.043, 0.42, 3.5, 20], "900 K": [0.045, 0.32, 2.9, 18]}, "conductivity_over_relaxation_time_by_axis_1e18_per_ohm_m_s": {"best conducting": {"300 K": [0.14, 1.2, 8.2, 36], "600 K": [0.087, 0.84, 6.7, 34], "900 K": [0.077, 0.61, 5.3, 31]}, "second": {"300 K": [0.033, 0.32, 2.8, 18], "600 K": [0.028, 0.28, 2.5, 16], "900 K": [0.035, 0.23, 2.1, 14]}, "third": {"300 K": [0.019, 0.18, 1.4, 9.8], "600 K": [0.015, 0.14, 1.3, 9.2], "900 K": [0.024, 0.12, 1.1, 8.5]}}, "undoped_seebeck_coefficient_microvolt_per_K": {"600 K": -358, "900 K": -238}, "undoped_seebeck_coefficient_with_scattering_by_density_of_states_microvolt_per_K": {"600 K": -603, "900 K": -393}, "undoped_seebeck_coefficient_by_axis_microvolt_per_K": {"best conducting": {"600 K": -94, "900 K": -16}, "second": {"600 K": -484, "900 K": -293}, "third": {"600 K": -621, "900 K": -484}}, "undoped_conductivity_over_relaxation_time_1e18_per_ohm_m_s": {"600 K": 0.0018, "900 K": 0.039}, "undoped_conductivity_over_relaxation_time_by_axis_1e18_per_ohm_m_s": {"best conducting": {"600 K": 0.0023, "900 K": 0.047}, "second": {"600 K": 0.0017, "900 K": 0.037}, "third": {"600 K": 0.0015, "900 K": 0.034}}, "undoped_carriers_of_each_sign_per_cm3": {"600 K": 1e+16, "900 K": 3.7e+17}, "fermi_level_below_the_valence_band_top_eV": {"300 K": [-0.05, 0.01, 0.11, 0.34], "600 K": [-0.19, -0.06, 0.08, 0.32], "900 K": [-0.34, -0.17, 0.02, 0.29]}, "conductivity_mass_in_electron_masses": {"300 K": [0.45, 0.48, 0.68, 1.3], "600 K": [0.65, 0.67, 0.8, 1.4], "900 K": [0.88, 0.89, 0.98, 1.6]}, "seebeck_mass_in_electron_masses": {"300 K": [0.49, 0.52, 0.69, 1.2], "600 K": [0.66, 0.67, 0.77, 1.1], "900 K": [0.8, 0.8, 0.86, 1.0]}, "highest_power_factor_over_relaxation_time_1e10_W_per_m_K2_s": {"300 K": 3.5, "600 K": 10, "900 K": 17}, "doping_at_that_power_factor_per_cm3": {"300 K": 5e+19, "600 K": 2e+20, "900 K": 3e+20}, "seebeck_coefficient_at_that_power_factor_microvolt_per_K": {"300 K": 118, "600 K": 125, "900 K": 148}, "gap_of_these_bands_eV": 0.75}, "ground_state": {"method": "r²SCAN+rVV10", "program": "dft", "energy_above_hull_meV_per_atom": 7, "magnetic_order": "none"}, "notes_on_the_results": {"notes": ["The undoped crystal's own electrons and holes change the coefficient by 10 μV/K or more up to 10¹⁸ per cm³ at 900 K, and the second set's often at heavier doping and lower temperature too. Those values hang on the gap, and on giving electrons and holes the same relaxation time. r²SCAN usually makes a gap too narrow. HSE06 gives these bands a gap of 1.03 eV.", "The bands have a gap of 0.75 eV, against a gap of 0.89 eV without spin–orbit coupling.", "Within 0.3 eV of their top, the valence bands have maxima at Γ (one valley).", "The undoped values hang on the gap, and the coefficient above all on the assumption that electrons and holes have the same relaxation time. At 600 K they hold only for a perfect crystal, since a real one's defects can outnumber so few carriers. At 300 K the gap is too wide for the sums to give them.", "The remaining notes are on the crystal's structure and ground state.", "The crystal lies 7 meV per atom above another structure of this formula, one from our own calculations in space group Cc too but with its atoms arranged differently."]}, "run_times": {"this_property": ["r²SCAN single point, 2 runs (10 atoms): 13 s (3×3×3 k-mesh) and 37 s (5×5×5 k-mesh) on 4 vCPUs (AMD EPYC).", "r²SCAN single point with band energies (10 atoms, 64 k-points, bands at 116 k-points): 25 s on 16 vCPUs (AMD EPYC).", "r²SCAN single point with band energies (10 atoms, 64 k-points, bands at 5 k-points): 23 s on 4 vCPUs (AMD EPYC).", "r²SCAN+SOC single point with band energies, 4 runs (10 atoms, 60 k-points): from 24 s (bands at 5 k-points) to 68 s (bands at 126 k-points) on 16 vCPUs (AMD EPYC), summing to 2.8 min.", "BoltzTraP2, band interpolation and Boltzmann transport (10 atoms, 16 bands, 183 irreducible k-points): 19 s on 4 vCPUs (Intel Xeon).", "BoltzTraP2, band interpolation and search for valleys (10 atoms, 16 bands, 183 irreducible k-points): 11 s on 4 vCPUs (Intel Xeon).", "Together these used 59 vCPU-minutes."]}}